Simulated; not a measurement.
{"film": "amorphous Ga–Zn oxide (Ga:Zn = 5:1)", "defect": "an oxygen vacancy", "method": "Plane-wave PAW DFT in VASP 6.6.1, with the potentials In_d, Ga_d_GW, Zn, O and H, at 450 eV, in a periodic amorphous cell of about 72 metal atoms, made self-consistent at the one k-point (¼, ¼, ¼). Each run begins with a rough one in PBEsol, which in a charged cell gives a BRMIX warning, as it starts from neutral atoms. Every run is a single point at a structure that r²SCAN relaxed in our DFT code, in a cell that a learned potential had quenched. A defect's structure is a minimum from a search about one site. It needn't be the lowest there, nor its charge the stable one. The cell has one defect for about 100 O, and a uniform background cancels any charge. Its O are matched to the perfect film's by the least movement, which also names any vacant site, and a distance from the defect is from the nearest of that site and its H. r²SCAN and LAK are meta-GGAs, and HSE06 is a screened hybrid. A shift is a core electron's binding energy, as XPS sees it, less its element's mean in the perfect cell. An initial-state shift has no hole, and is that of the depth of r²SCAN's 1s level, for the metals too. A shift with the hole comes from the cost in total energy of taking an electron from one atom's O 1s, In 3d, Ga 2p or Zn 2p shell and out of the cell, while the valence electrons relax, without spin, and the atoms and the other core electrons are held. That cost less the 1s level's depth is set against its mean over eight O, or two atoms of that metal, drawn at random from the perfect cell, and the difference is added to the initial-state shift. A defect's cell is aligned with the perfect one on the levels of the half of the atoms that lie furthest from the defect. The atoms described are any hydroxyl's O, the nearest metal to any H on metal and, where electrons are trapped, the nearby metal or pair of metals whose spheres gain most s electrons in r²SCAN. Beside an H, those must also match the metals that hold the electrons in our DFT code. If that leaves no O or no metal, the most changed one is added, which is that within 4 Å whose 1s level the defect moves most, up or down. In, Ga and Zn count as bonded to O within 2.65, 2.35 and 2.5 Å, and to H within 2.45, 2.2 and 2.25, and H to O within 1.3.", "film's_making": "The film is modelled by 8 cubic, periodic and stoichiometric cells of 174 atoms, with no surface and no hydrogen of their own. A learned potential cooled each from a melt, at 10 K/ps from 1,900 to 700 K, at no pressure. r²SCAN relaxed the cells to zero pressure, though a cube keeps a shear stress of about 1 GPa, and aged them: it put a vacancy (neutral, and +2) or a proton at each O, or a hydride beside each metal atom, relaxed, undid that and relaxed again, and kept any form that was over 0.04 eV lower with no O–O or metal–metal bond. A wider search can still find lower ones. A sputtered or ALD film isn't made so, and its structure may differ.", "known_errors": "An initial-state shift can have the wrong sign beside a defect: in our first 450 or so defects, r²SCAN's hole added 0.4 to 1.0 eV at a hydroxyl, and took 0.3 to 1.0 eV from a metal with trapped electrons, 0.2 ± 0.1 from a hydride's metal and 0.1 ± 0.2 from an O beside a vacancy. Beside a charged defect that was alone, with no free carriers, the shifts would be roughly 0.2 eV higher for each positive charge and lower for each negative one, which can be 100% of them, and that isn't added. The few drawn atoms leave the zero of the shifts with a hole unsure by about 0.04 eV, or 8% of a shift of 0.5 eV. In five defects' cells, a cutoff of 600 eV or four k-points moved r²SCAN's shifts by at most 0.01 eV, or 2% of their mean size. Between gases, such shifts were within about 5% of those of PySCF with all electrons, though each metal had only two or three gases. No larger cell was tried, and no second code has repeated a film.", "lab_check": "Against hydroxyls' measured O 1s shifts in eight crystalline hydroxides and oxyhydroxides, r²SCAN's were 14% (0.16 eV) off on average, mostly too small, which passes our bar of 25%. LAK's and HSE06's were 12% off. In amorphous InGaZnO₄, ZnGa₂O₄ and ZnAl₂O₄, seven separations of O 1s from a metal's line, less the same in that metal's own oxide, were 92% (0.23 eV) off in r²SCAN, which misses that bar, though the sources themselves scatter by 0.1 to 0.3 eV. The shifts of metal–metal bonds in GaSe and InSe had the right sign and were 33% too small, but are too few for a test. No shift at a vacancy or a hydride was checked.", "series": "XPS shifts: oxygen vacancies in amorphous Ga–Zn oxide (Ga:Zn = 5:1)", "cell": {"name": "cell 2, site 131", "atoms_with_no_defect": "Ga60 Zn12 O102", "side_Å": 12.89, "film's_density_g/cm³": 5.2}, "charge": "0", "metals_about_the_vacant_site_in_the_perfect_film": "Ga2Zn", "atoms_within_4_Å_of_the_defect_or_described_below,_by_their_numbers_in_this_cell,_xyz_in_Å": "the vacant site: 0.00 0.00 0.00; Ga 50: -0.75 -1.01 -1.01; Ga 44: -1.36 0.99 0.50; Zn 60: 1.91 -1.10 1.09; O 87: -1.54 -0.35 1.95; O 81: 2.12 -1.06 -0.90; O 138: -0.50 2.50 -0.34; O 119: 0.07 -2.80 -0.81; O 125: 0.04 -0.83 -2.81; Ga 15: 1.74 -0.03 -2.42; O 130: -2.38 -1.79 -0.42; O 98: -1.00 2.09 2.09; Ga 3: -2.37 -1.88 1.40; Ga 35: -0.29 2.54 -2.16; O 118: 1.36 1.76 -2.57; O 172: 3.00 0.38 1.77; Ga 59: 0.28 3.41 1.08; O 122: -3.22 1.56 0.26; O 109: 1.28 -2.28 2.53; Ga 31: 1.80 -2.84 -1.45; O 116: -1.96 1.83 -2.54; Ga 11: -1.21 0.65 3.48", "atoms": [{"line": "O 1s of atom 130", "is": "the most changed O within 4 Å", "neighbours_(and_how_many_O_each_metal_has)": "Ga at 1.83 Å (4 O), Ga at 1.90 Å (3 O), Zn at 1.99 Å (4 O)", "from_the_defect_Å": 3.01, "in_the_perfect_film": "Ga at 1.83 Å (4 O), Ga at 1.85 Å (4 O), Zn at 2.04 Å (4 O)", "moved_from_there_Å": 0.24, "initial-state_shift_in_r²SCAN_eV": -0.38, "of_which_the_change_from_the_perfect_film_eV": -0.51, "shift_with_the_hole_eV": {"r²SCAN": -0.58, "LAK": -0.61, "HSE06": -0.6}}, {"line": "Ga 2p of atom 50", "is": "a metal with a share of the trapped electrons", "neighbours": "O at 1.90, 1.98 and 1.98 Å; nearest metal Ga at 2.58 Å", "from_the_defect_Å": 1.62, "in_the_perfect_film": "O at 1.83, 1.84, 1.87 and 1.88 Å; nearest metal Ga at 3.00 Å", "moved_from_there_Å": 0.33, "s_electrons_gained_in_r²SCAN": 0.12, "initial-state_shift_in_r²SCAN_eV": 0.28, "of_which_the_change_from_the_perfect_film_eV": -0.01, "shift_with_the_hole_eV": {"r²SCAN": -0.2, "LAK": -0.17, "HSE06": -0.22}}, {"line": "Ga 2p of atom 44", "is": "a metal with a share of the trapped electrons", "neighbours": "O at 1.94, 1.96, 1.96 and 1.98 Å; nearest metal Ga at 2.58 Å", "from_the_defect_Å": 1.76, "in_the_perfect_film": "O at 1.89, 1.89, 1.94, 1.94 and 1.94 Å; nearest metal Ga at 2.90 Å", "moved_from_there_Å": 0.22, "s_electrons_gained_in_r²SCAN": 0.06, "initial-state_shift_in_r²SCAN_eV": 0.16, "of_which_the_change_from_the_perfect_film_eV": 0.15, "shift_with_the_hole_eV": {"r²SCAN": -0.32, "LAK": -0.32, "HSE06": -0.34}}], "other_atoms_within_4_Å": {"columns": "the atom (and its neighbours), its distance from the defect in Å, its initial-state shift in r²SCAN, and the change in that from the perfect film, in eV", "rows": ["Zn 60 (4 O) 2.46 0.61 0.46", "O 87 (Ga3) 2.51 0.14 0.00", "O 81 (Ga2Zn) 2.53 0.32 0.38", "O 138 (Ga3) 2.58 0.12 0.02", "O 119 (Ga3) 2.91 0.19 -0.22", "O 125 (Ga3) 2.93 0.41 -0.25", "Ga 15 (4 O) 2.98 0.34 0.05", "O 98 (Ga4) 3.12 -0.24 -0.11", "Ga 3 (4 O) 3.34 -0.03 -0.23", "Ga 35 (4 O) 3.35 0.13 -0.02", "O 118 (Ga3) 3.40 0.43 0.00", "O 172 (Ga2Zn) 3.50 -0.29 0.01", "Ga 59 (5 O) 3.59 -0.06 -0.03", "O 122 (Ga3) 3.59 0.64 -0.05", "O 109 (Ga2Zn) 3.64 -0.14 0.15", "Ga 31 (4 O) 3.66 0.11 0.11", "O 116 (Ga2Zn) 3.69 0.29 -0.06", "Ga 11 (5 O) 3.75 0.19 -0.10"]}, "initial-state_shifts_in_r²SCAN_of_the_cell's_101_O": {"mean_change_from_the_perfect_film_of_the_12_within_4_Å_eV": -0.05, "greatest_eV": {"here": 0.71, "at_the_same_sites_in_the_perfect_film": 0.72}, "number_over_+0.8_eV": {"here": 0, "at_the_same_sites_in_the_perfect_film": 0}}, "mean_seconds_for_one_hole_on_16_vCPUs,_with_the_last_two_starting_from_r²SCAN's_orbitals": {"the start in PBEsol": 208, "r²SCAN": 247, "LAK": 256, "HSE06": 2269}, "run_times": ["r²SCAN ground state, with core levels and field gradients, in VASP, 2 runs (173 to 174 atoms): 493 to 881 s each on 16 vCPUs (AMD EPYC, Intel Xeon).", "single points with a core hole in r²SCAN, then LAK, then HSE06, in VASP, 3 runs (173 atoms): 2,655 to 3,433 s each on 16 vCPUs (AMD EPYC, Intel Xeon).", "LAK ground state, with core levels and field gradients, in VASP (173 atoms): 471 s on 16 vCPUs (Intel Xeon).", "HSE06 ground state, with core levels and field gradients, in VASP (173 atoms): 3,853 s on 16 vCPUs (Intel Xeon)."]}